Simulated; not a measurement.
{"formula": "CrPdAu6", "space_group": "P4/mmm", "property": "band gap", "method": {"name": "HSE06, without phonons or spin–orbit coupling", "program": "dft", "known_error": "In our tests HSE06 closed several narrow gaps, of up to 0.3 eV, and an optical one of 0.75 eV. A zero can also be false where the real crystal has a lower symmetry."}, "notes": ["The remaining notes are on the crystal's structure and ground state.", "r²SCAN puts the magnetic metals Cr, Fe and Co too low in energy beside many of their compounds, so one that has been made can seem unstable, most of all where that element is among its competing phases.", "r²SCAN can give a metal moments that are too large, or that the real one lacks, and can choose the wrong order."], "structure": {"cell": {"a": 4.082, "c": 8.143}, "sites": [["Cr", "1a", 0, 0, 0], ["Pd", "1b", 0, 0, 0.5], ["Au", "1c", 0.5, 0.5, 0], ["Au", "1d", 0.5, 0.5, 0.5], ["Au", "4i", 0, 0.5, 0.2496]], "relaxed_in": "r²SCAN", "starting_structure": "a calculated one from the Alexandria database"}, "values": {"band_gap_eV": 0.0}, "ground_state": {"method": "r²SCAN", "program": "dft", "energy_above_hull_meV_per_atom": 14, "band_gap_eV": 0.0, "band_gap_with_spin_orbit_eV": 0.0, "magnetic_order": "antiferromagnetic"}, "run_times": {"this_property": ["HSE06 single point with band energies (16 atoms, 75 k-points, bands at 10 k-points, spin-polarised): 82 s on 32 vCPUs (AMD EPYC).", "HSE06 single point (16 atoms, 75 k-points, spin-polarised): 86 s on 16 vCPUs (AMD EPYC).", "Together these used 67 vCPU-minutes."]}}